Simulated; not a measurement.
{"formula": "AgCr3O8", "space_group": "C2/m", "property": "lattice thermal conductivity", "of": {"temperature_K": 600}, "method": {"name": "the phonons' Boltzmann equation with three-phonon, four-phonon and isotope scattering but none by spins, and wave-like tunnelling between branches, on forces from r²SCAN+U", "program": "The DFT code, phono3py 4.13 and FourPhonon 1.3, with our own scripts for the force constants", "known_error": "In our test of r²SCAN near 300 K on 7 crystals with such strongly damped phonons, it was typically a factor of 1.4 from the measured value, and mostly too low. None of those was a metal or a magnet, or held hydrogen."}, "notes": ["The crystal is taken as perfectly ordered, and any mixing of its elements on one kind of site, as in a solid solution, would usually lower the conductivity, and greatly if their masses differ widely.", "The conductivity is a mean over directions, for the perfect lattice as it is at 0 K, whether or not that survives to this temperature.", "The force constants were fitted to the forces in 58 randomly displaced supercells, with Born charges found by perturbation theory with PBEsol+U, on the crystal as relaxed in that, with a U of 2.8 eV on Cr.", "The strongest bonds set the cubic forces' share, which says little of a loosely held atom.", "The carriers' medians are weighted by the heat that each mode carries, and that of the free path needn't be the product of the other two. These medians follow whichever modes still carry the heat, so more scattering can raise them.", "The carriers' speed along a direction is only its part that way, and the figures that name no direction are of the mean.", "Branches are counted from the lowest at each wavevector.", "The phonons' mesh has 630 wavevectors, and a listed mode's share of the heat is that of all its equivalent wavevectors together. The modes nearest Γ also stand for the longer waves that the mesh misses, so their shares, and those of the lowest frequencies, depend on the mesh. The four-phonon rates are sampled at random, so the lifetime and share of a mode that is scattered mostly that way can be far off.", "Tunnelling between branches is in the conductivity, and is left out of the shares of the heat and of the medians.", "An element's sites are numbered in the order in which the structure lists them.", "The heat capacity and the diffusivity too are the vibrations' alone.", "Wavevectors q are in the reciprocal axes of the conventional cell.", "The remaining notes are on the crystal's structure and ground state.", "In our tests on oxides, the gap in r²SCAN with a U missed measured ones by 0.5 eV on average, and was about as often too wide as too narrow.", "r²SCAN+U can choose the wrong magnetic order, or give one to a crystal that really has none."], "caution": "Some of these results are doubtful; see the notes after them.", "values": {"conductivity_W_per_m_K": 1.5, "conductivity_by_axis_W_per_m_K": {"a": 1.5, "b": 2.1, "c": 0.9}, "principal_conductivities_W_per_m_K": [0.82, 1.6, 2.1], "isotopically_pure_conductivity_W_per_m_K": 1.5, "conductivity_in_100_nm_grains_W_per_m_K": 1.4, "conductivity_by_axis_within_one_100_nm_grain_W_per_m_K": {"a": 1.4, "b": 2.0, "c": 0.85}, "frequency_below_which_heat_is_carried_in_100_nm_grains_cm-1": {"50%": 86, "90%": 345}, "percent_of_heat_by_the_lowest_three_branches_in_100_nm_grains": 47, "lattice_thermal_diffusivity_mm2_per_s": 0.54, "isochoric_heat_capacity_MJ_per_m3_K": 2.8, "heat_carriers": {"median_free_path_nm": 1.9, "median_speed_km_per_s": 2.3, "median_lifetime_ps": 1.0, "percent_of_heat_capacity_that_carries_half_the_heat": 3.2}, "heat_carriers_along_the_best_direction": {"median_speed_km_per_s": 2.0, "median_lifetime_ps": 0.72, "percent_of_heat_capacity_that_carries_half_the_heat": 2.3}, "heat_carriers_along_the_worst_direction": {"median_speed_km_per_s": 1.3, "median_lifetime_ps": 1.4, "percent_of_heat_capacity_that_carries_half_the_heat": 0.96}, "frequency_below_which_heat_is_carried_cm-1": {"50%": 74, "90%": 337}, "percent_of_heat_by_frequency_cm-1": {"0 to 50": 36, "50 to 100": 21, "100 to 150": 11, "150 to 200": 9, "200 to 250": 6, "250 to 300": 5, "300 to 350": 3, "350 to 400": 3, "400 to 450": 2, "over 450": 5}, "percent_of_heat_by_branch": {"1": 14, "2": 21, "3": 16, "4": 6, "5": 4, "6": 3, "7 to 36": 36}, "modes_that_carry_the_most_heat": [{"branch": 3, "at": "q = (1/5, 0, 0)", "equivalent_wavevectors": 2, "frequency_cm-1": 38, "speed_km_per_s": 4.9, "lifetime_ps": 9.6, "percent_of_heat": 4.0}, {"branch": 2, "at": "q = (0, 1/9, 0)", "equivalent_wavevectors": 2, "frequency_cm-1": 22, "speed_km_per_s": 3.1, "lifetime_ps": 21, "percent_of_heat": 2.9}, {"branch": 3, "at": "q = (0, 0, 1/7)", "equivalent_wavevectors": 2, "frequency_cm-1": 28, "speed_km_per_s": 4.4, "lifetime_ps": 7.2, "percent_of_heat": 2.0}, {"branch": 2, "at": "q = (1/5, 1/9, 0)", "equivalent_wavevectors": 4, "frequency_cm-1": 32, "speed_km_per_s": 2.9, "lifetime_ps": 8.3, "percent_of_heat": 1.9}, {"branch": 3, "at": "q = (0, 1/9, 0)", "equivalent_wavevectors": 2, "frequency_cm-1": 41, "speed_km_per_s": 5.1, "lifetime_ps": 5.3, "percent_of_heat": 1.9}, {"branch": 2, "at": "q = (0, 1/9, 1/7)", "equivalent_wavevectors": 4, "frequency_cm-1": 28, "speed_km_per_s": 2.8, "lifetime_ps": 9.1, "percent_of_heat": 1.8}, {"branch": 2, "at": "q = (1/5, 0, 0)", "equivalent_wavevectors": 2, "frequency_cm-1": 23, "speed_km_per_s": 2.8, "lifetime_ps": 12, "percent_of_heat": 1.6}, {"branch": 1, "at": "q = (1/5, 0, 0)", "equivalent_wavevectors": 2, "frequency_cm-1": 19, "speed_km_per_s": 2.3, "lifetime_ps": 13, "percent_of_heat": 1.2}], "heat_capacity_weighted_anharmonic_linewidth_percent_of_frequency": 6.0, "cubic_forces_at_classical_thermal_displacements_percent_of_harmonic": 21, "four_phonon_percent_of_heat_carrying_phonons_scattering": 28, "tunnelling_percent_of_conductivity": 33}, "structure": {"cell": {"a": 8.457, "b": 5.49, "c": 6.89, "beta": 92.21}, "sites": [["Ag", "2a", 0, 0, 0], ["Cr", "2c", 0, 0, 0.5], ["Cr", "4i", 0.3524, 0, 0.2784], ["O", "4i", 0.2248, 0, 0.4511], ["O", "4i", 0.261, 0, 0.0707], ["O", "8j", 0.0348, 0.2481, 0.7036]], "relaxed_in": "r²SCAN+U (U = 1 eV on Cr)", "starting_structure": "a calculated one from the Materials Project"}, "ground_state": {"method": "r²SCAN+U", "program": "dft", "energy_above_hull_meV_per_atom": 0, "magnetic_order": "antiferromagnetic"}, "notes_on_the_results": {"notes": ["The direction of the lowest principal value lies 18° from c.", "The forces are those of the antiferromagnetic state that was calculated, at 0 K. Its spins then have less symmetry than the crystal, so the fit averages the force constants over their domains, and misses the harmonic forces by 0.3%. Heat that the spins carry is left out, and so is their scattering of phonons. That scattering would lower the lattice's part, above all where the spins are disordered. In our test at 300 K, MnF₂, MnO and MnTe, and NiO and Fe₂O₃ with a U, came out at 0.7 to 1.4 times their measured conductivities, but Cr₂O₃ at 3.4 times.", "The conductivity would be 33% higher without four-phonon scattering, and 1% lower in the relaxation-time approximation.", "Our own correction for the longest sound waves, which phono3py's mesh samples poorly, gives 7% of the conductivity.", "The grains' walls are taken to scatter every phonon. The conductivity in grains includes 0.50 W/(m K) of tunnelling, which was calculated again with the walls' scattering added to the modes' widths. The values by axis within one grain include tunnelling.", "Tunnelling isn't calculated again for the mean values without four-phonon scattering and with one isotope of each element, but is held at 0.50 W/(m K).", "By the fitted force constants, the lowest optical mode at Γ is 71 cm⁻¹, moving the atoms mostly along b, with 72% of its kinetic energy on Ag, 16% on Cr and 12% on O; and the lowest mode of the waves that double the cell, at q = (1, 0, 1/2), is 46 cm⁻¹, moving the atoms mostly along b, with 77% of its kinetic energy on Ag and 19% on O (16% on O3). A mode can be low because its atoms are heavy, so these shares needn't show which atom is held most loosely.", "At 600 K its phonons are strongly damped. Heat then also shifts their frequencies, which is left out, and can change the value by a third or more.", "A separate calculation of its harmonic spectrum, by frozen waves, found no imaginary mode at its own wavevectors."]}, "run_times": {"this_property": ["Drawing of randomly displaced supercells: 2 s on 4 vCPUs (AMD EPYC).", "r²SCAN+U single point, 62 runs (spin-polarised): from 26 s (72 atoms, 2×2×2 k-mesh) to 2.1 min (120 atoms, 2×2×2 k-mesh) on 16 vCPUs (AMD EPYC), summing to 54 min.", "PBEsol+U single point, 2 runs (24 atoms, spin-polarised): 11 s (36 k-points) and 28 s (140 k-points) on 16 vCPUs (AMD EPYC).", "PBEsol+U relaxation (24 atoms, 36 k-points, spin-polarised, 7 steps): 20 s on 16 vCPUs (AMD EPYC).", "PBEsol+U single point with band energies, 3 runs (24 atoms, 140 k-points, spin-polarised): from 28 s (bands at 15 k-points) to 45 s (bands at 102 k-points) on 16 vCPUs (AMD EPYC), summing to 1.8 min.", "PBEsol+U DFPT permittivity and Born charges with their ground state (24 atoms, 72 k-points, further k-points of its own for the field's response, spin-polarised): 2.6 min on 16 vCPUs (AMD EPYC).", "phono3py and FourPhonon, phonon Boltzmann transport with three-phonon scattering and randomly sampled four-phonon processes, after a fit of force constants to given forces (12 atoms, 630 three-phonon q-points): 6.2 min on 16 vCPUs (AMD EPYC).", "Together these used 18 vCPU-hours."]}}